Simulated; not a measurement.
{"formula": "Sn2P2S6", "space_group": "P2_1/c", "property": "electric field gradients and quadrupole couplings", "method": {"name": "r²SCAN", "program": "dft", "known_error": "In our tests on 74 crystals, 83 quadrupole couplings of various elements lay typically 10% from the measured ones, and within 25% four times in five, though small ones can be far off."}, "notes": ["The gradients are for atoms at rest. Vzz is the tensor's principal value of largest size. A coupling is the size of eQVzz/h, for the isotope's tabulated quadrupole moment Q (Stone, IAEA, INDC(NDS)-0833, 2021). A site's number counts its element's sites in the structure's order.", "Spin–orbit coupling is left out, which can move the gradients at and beside Sn. In our tests it moved some heavy elements' by next to nothing, and Bi's in Bi₂Se₃ by over half.", "The remaining notes are on the crystal's structure and ground state.", "A real form can lie above another if it is made at high pressure or temperature. DFT can also misrank two forms, as r²SCAN puts rutile above anatase, and hcp Co above bcc.", "The gap in r²SCAN is typically 20 to 30% too narrow, by our tests."], "caution": "Some of these results are doubtful; see the notes after them.", "values": {"sites": {"Sn": {"Vzz_1e21_V_per_m2": -10.1, "asymmetry": 0.55}, "P": {"Vzz_1e21_V_per_m2": 0.74, "asymmetry": 0.87}, "S1": {"Vzz_1e21_V_per_m2": 16.5, "asymmetry": 0.51, "Vzz_axis": "towards a neighbouring P", "isotope": "33S", "quadrupole_coupling_size_MHz": 27.7, "highest_NQR_line_MHz": 14.4}, "S2": {"Vzz_1e21_V_per_m2": 16.2, "asymmetry": 0.59, "Vzz_axis": "towards a neighbouring P", "isotope": "33S", "quadrupole_coupling_size_MHz": 27.1, "highest_NQR_line_MHz": 14.3}, "S3": {"Vzz_1e21_V_per_m2": 17.3, "asymmetry": 0.54, "Vzz_axis": "towards a neighbouring P", "isotope": "33S", "quadrupole_coupling_size_MHz": 29.1, "highest_NQR_line_MHz": 15.3}}}, "structure": {"cell": {"a": 6.578, "b": 7.645, "c": 11.519, "beta": 123.82}, "sites": [["Sn", "4e", 0.2404, 0.1492, 0.2836], ["P", "4e", 0.1239, 0.6053, 0.071], ["S", "4e", 0.0976, 0.202, 0.9402], ["S", "4e", 0.2982, 0.6877, 0.9793], ["S", "4e", 0.3537, 0.0003, 0.7623]], "relaxed_in": "r²SCAN", "starting_structure": "a calculated one from the Materials Project"}, "ground_state": {"method": "r²SCAN", "program": "dft", "energy_above_hull_meV_per_atom": 7, "magnetic_order": "none"}, "notes_on_the_results": {"notes": ["By Löwdin's projections, S1's p orbital along the axis of Vzz holds 1.18 electrons, and the two across it 1.67 each on average; S2's p orbital along the axis of Vzz holds 1.19 electrons, and the two across it 1.66 each on average; S3's p orbital along the axis of Vzz holds 1.17 electrons, and the two across it 1.69 each on average. These counts move charge from anions to cations, so they compare only between sites with like neighbours, and to about 0.03 electron. In our tests such counts followed large changes of a gradient, but not always those of about 10%.", "Where the asymmetry is near 1, Vzz's sign and axis say little.", "The remaining notes are on the crystal's structure and ground state.", "The crystal lies 7 meV per atom above another structure of this formula, a measured one (COD 7222638) in space group Pc."]}, "run_times": {"this_property": ["r²SCAN single point with electric field gradients (20 atoms, 80 k-points): 11 s on 16 vCPUs (AMD EPYC).", "r²SCAN single point (20 atoms, 80 k-points): 11 s on 16 vCPUs (AMD EPYC).", "Together these used 5.9 vCPU-minutes."]}}